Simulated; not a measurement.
{"material": "P4/nmm ZrSiSe(001) on Cmcm BaPd(010)", "family": "joints between two conductors", "design": {"substrate": "BaPd", "film": "ZrSiSe", "fit": 1}, "method": "One abrupt interface between two stoichiometric slabs in vacuum, at 0 K, with the film strained to the substrate. Indices are on the axes of each space group's standard setting. Each crystal was relaxed beforehand in r²SCAN+rVV10 in VASP. The learned potential PET-MAD ranked its faces and endings, and with D3 chose the arrangement, and but for magnetic metals and some other magnets set the film's thinning and inner displacements and each slab's far face, which DFT holds as they are. r²SCAN+rVV10 in our DFT code (PAW, 480 eV, dipole correction) relaxed up to 6 Å on each side of the interface, and the same atoms of each slab alone, for up to three pairs of endings. The values are those of the pair with the highest work of separation less the cost of its two cuts, which is the potential's less what the bare slabs gain in DFT.", "check_against_measurements": {"summary": "The works were compared with published values for 30 pairs. The 6 pairs of solid elements, whose values rest on estimated surface energies, were 0.27 J/m² off (root mean square), but the 24 of a metal on a carbide, nitride or boride, mostly measured as liquid drops and then raised by 28% (the median by which the solid metals' calculated surface energies exceed their liquids' measured surface tensions), were 1.3 J/m² too high on average, and their differences hardly beat predicting none (1.15 against 1.26 J/m²). The work functions of 41 faces, nearly all of elements, were 0.31 eV off, and 0.11 eV too low on average. Works between other compounds, and the distance, are unchecked. About a fifth of the library was added after this comparison: most of its magnets, ordered alloys and semimetals, every crystal of over 24 atoms, and those with Pr, Nd or a noble gas.", "properties": {"work of separation": {"bar": "missed, with an error in a change of 1.18 J/m², against a bar of 0.45 and 1.44 for predicting no change", "least_change_taken_as_resolved": "1.45 J/m²"}, "contact potential": {"bar": "missed, with an error in a change of 0.41 eV, against a bar of 0.30 and 0.82 for predicting no change", "least_change_taken_as_resolved": "0.45 eV"}}}, "warnings": ["Nothing tests how far the two crystals would react in time, or whether this interface could be grown. Other faces, endings or oxygen contents can give very different values."], "caution": "Some of these results are doubtful; see the notes after them.", "substrate": {"formula": "BaPd", "space_group": "Cmcm", "lattice_lengths_A": [4.395, 11.812, 4.611], "face": "(010)", "cells_in_the_ending": 1, "outer_planes_before_relaxing": "Ba, Pd at 0.8 Å, Pd at 2.5 Å", "on_the_relaxed_bare_face": "each element's outermost atom lies at a depth of 0.0 Å for Ba and 1.0 Å for Pd", "bare_work_function_eV": 2.14}, "film": {"formula": "ZrSiSe", "space_group": "P4/nmm", "lattice_lengths_A": [3.61, 3.61, 8.538], "face": "(001)", "cells_in_the_ending": 1, "outer_planes_before_relaxing": "Se, Zr at 1.0 Å", "on_the_relaxed_bare_face": "each element's outermost atom lies at a depth of 0.0 Å for Se, 1.2 Å for Zr and 3.3 Å for Si", "note": "The lattice lengths are the unstrained crystal's, and the bare levels the strained film's.", "bare_work_function_eV": 4.89}, "fit": "8 cells of ZrSiSe(001) on 5 of BaPd(010), with [1-10] along [201], in 101.3 Å² and 136 atoms; the film is strained by +1.0% and −3.8% in the plane and +2.0% along its normal", "values": {"work_of_separation_J_per_m2": 0.94, "shortest_distance_across_A": 3.13, "contact_potential_eV": 2.75}, "standard_errors": {}, "definitions": {"work_of_separation_J_per_m2": "The energy to part the interface into two relaxed slabs, with the film still strained.", "shortest_distance_across_A": "The shortest distance between an atom of the substrate and one of the film.", "contact_potential_eV": "The film's work function less the substrate's, on the bare faces that join."}, "search": ["the learned potential PET-MAD, with D3's dispersion, relaxed 32 placings, and has a work of separation of 1.13 J/m² for this one", "BaPd ends, before relaxing and in one cell of its face, in Ba, Pd at 0.8 Å, Pd at 2.5 Å", "ZrSiSe ends, before relaxing and in one cell of its face, in Se, Zr at 1.0 Å"], "other_endings": [], "bonding": "shortest distance across 3.13 Å (Se–Ba, the film's atom first); contacts within 1.17 times their covalent radii and 0.7 Å of both atoms' shortest: Se–Ba 11.8 per nm² at 3.13–3.70 Å, Zr–Ba 1.0 per nm² at 3.85 Å", "structure": {"cell_A": [[-8.789, 4.611, 0.0], [-4.395, -9.222, 0.0], [0.0, 0.0, 40.96]], "symbols": "Ba Pd Pd Ba Ba Pd Pd Ba Ba Pd Pd Ba Ba Pd Pd Ba Ba Pd Pd Ba Ba Pd Pd Ba Ba Pd Pd Ba Ba Pd Pd Ba Ba Pd Pd Ba Ba Pd Pd Ba Se Zr Si Si Zr Se Se Zr Si Si Zr Se Se Zr Si Si Zr Se Se Zr Si Si Zr Se Se Zr Si Si Zr Se Se Zr Si Si Zr Se Se Zr Si Si Zr Se Se Zr Si Si Zr Se Se Zr Si Si Zr Se Se Zr Si Si Zr Se Se Zr Si Si Zr Se Se Zr Si Si Zr Se Se Zr Si Si Zr Se Se Zr Si Si Zr Se Se Zr Si Si Zr Se Se Zr Si Si Zr Se", "substrate_atoms": 40, "positions_from_the_learned_potential_A": [[-6.59, -3.45, 6.82], [-8.79, -1.14, 7.8], [-8.79, -3.45, 9.3], [-6.59, -1.15, 10.14], [-8.79, -3.45, 12.67], [-6.64, -1.14, 13.45], [-6.57, -3.43, 14.87], [-4.52, -1.07, 16.04], [-6.59, 1.16, 6.82], [-8.79, 3.47, 7.8], [-8.79, 1.16, 9.3], [-10.99, -5.76, 10.14], [-8.8, 1.14, 12.67], [-6.6, 3.45, 13.47], [-6.6, 1.15, 14.87], [-8.76, -5.61, 16.07], [-2.2, -3.45, 6.82], [-4.4, -1.14, 7.8], [-4.39, -3.45, 9.3], [-2.2, -1.15, 10.14], [-4.4, -3.45, 12.67], [-2.24, -1.14, 13.49], [-2.22, -3.47, 14.86], [-8.83, 3.28, 16.03], [-6.59, -8.06, 6.82], [-8.79, -5.75, 7.8], [-4.39, 1.16, 9.3], [-6.59, -5.76, 10.14], [-4.39, 1.17, 12.69], [-6.57, -5.75, 13.5], [-6.58, -8.06, 14.9], [-4.27, -5.77, 16.03], [-10.99, -3.45, 6.82], [-4.4, -5.75, 7.8], [-4.39, -8.06, 9.3], [-10.99, -1.15, 10.14], [-4.41, -8.08, 12.69], [-10.94, -1.16, 13.46], [-11.0, -3.47, 14.86], [-8.79, -1.18, 16.22], [-2.18, 0.99, 34.14], [-4.37, 2.14, 32.98], [-3.82, 0.41, 30.84], [-7.12, -6.5, 30.82], [-2.17, 0.99, 28.67], [-4.37, 2.14, 27.6], [-2.17, 0.99, 25.36], [-4.37, 2.15, 24.29], [-3.82, 0.41, 22.15], [-7.12, -6.49, 22.13], [-2.18, 1.0, 20.02], [-4.38, 2.1, 18.85], [-6.57, 3.3, 34.14], [-8.77, 4.45, 32.98], [-8.22, 2.72, 30.84], [-11.52, -4.2, 30.82], [-6.57, 3.3, 28.67], [-8.76, 4.45, 27.6], [-6.56, 3.3, 25.36], [-8.76, 4.45, 24.29], [-8.21, 2.72, 22.15], [-11.5, -4.19, 22.12], [-6.56, 3.3, 20.0], [-8.75, 4.51, 18.9], [-12.07, -2.47, 34.14], [-5.47, -5.93, 32.98], [-4.92, -7.65, 30.84], [-3.83, -5.35, 30.82], [-12.06, -2.47, 28.67], [-5.47, -5.92, 27.6], [-12.06, -2.46, 25.36], [-5.47, -5.92, 24.29], [-4.92, -7.65, 22.15], [-3.82, -5.34, 22.13], [-12.04, -2.44, 20.01], [-5.52, -5.91, 18.89], [-4.38, -3.62, 34.14], [-6.57, -2.47, 32.98], [-6.02, -4.2, 30.84], [-4.92, -1.89, 30.82], [-4.37, -3.62, 28.67], [-6.57, -2.47, 27.6], [-4.37, -3.62, 25.36], [-6.56, -2.46, 24.29], [-6.02, -4.19, 22.15], [-4.92, -1.89, 22.13], [-4.37, -3.61, 20.0], [-6.56, -2.44, 18.72], [-7.67, -4.77, 34.14], [-9.87, -3.62, 32.98], [-9.32, -5.35, 30.84], [-8.22, -3.05, 30.82], [-7.67, -4.77, 28.67], [-9.86, -3.62, 27.6], [-7.66, -4.77, 25.36], [-9.86, -3.62, 24.29], [-9.32, -5.34, 22.15], [-8.22, -3.03, 22.13], [-7.68, -4.74, 20.02], [-9.85, -3.6, 18.73], [-8.77, -1.31, 34.14], [-10.97, -0.16, 32.98], [-10.41, -1.89, 30.84], [-9.32, 0.41, 30.82], [-8.76, -1.31, 28.67], [-10.96, -0.16, 27.6], [-8.76, -1.31, 25.36], [-10.96, -0.16, 24.29], [-10.41, -1.89, 22.15], [-9.31, 0.42, 22.13], [-8.76, -1.31, 20.01], [-10.97, -0.17, 18.74], [-9.87, 2.14, 34.14], [-3.28, -1.32, 32.98], [-2.72, -3.04, 30.84], [-1.63, -0.74, 30.82], [-9.86, 2.14, 28.67], [-3.27, -1.31, 27.6], [-9.86, 2.15, 25.36], [-3.27, -1.31, 24.29], [-2.72, -3.04, 22.14], [-1.62, -0.74, 22.13], [-9.84, 2.13, 20.02], [-3.22, -1.32, 18.89], [-5.47, -0.16, 34.14], [-7.67, 0.99, 32.98], [-7.12, -0.74, 30.84], [-6.02, 1.57, 30.82], [-5.47, -0.16, 28.67], [-7.67, 0.99, 27.6], [-5.47, -0.16, 25.36], [-7.66, 0.99, 24.29], [-7.12, -0.74, 22.15], [-6.02, 1.57, 22.12], [-5.48, -0.17, 20.01], [-7.68, 1.0, 18.72]], "relaxed_positions_A": [[-6.59, -3.45, 6.82], [-8.79, -1.14, 7.8], [-8.79, -3.45, 9.3], [-6.59, -1.15, 10.14], [-8.79, -3.45, 12.66], [-6.64, -1.14, 13.48], [-6.57, -3.44, 14.87], [-4.52, -1.08, 16.06], [-6.59, 1.16, 6.82], [-8.79, 3.47, 7.8], [-8.79, 1.16, 9.3], [-10.99, -5.76, 10.14], [-8.8, 1.14, 12.65], [-6.59, 3.46, 13.5], [-6.61, 1.16, 14.87], [-8.76, -5.62, 16.09], [-2.2, -3.45, 6.82], [-4.4, -1.14, 7.8], [-4.39, -3.45, 9.3], [-2.2, -1.15, 10.14], [-4.4, -3.45, 12.65], [-2.24, -1.14, 13.51], [-2.22, -3.47, 14.84], [-8.83, 3.27, 16.05], [-6.59, -8.06, 6.82], [-8.79, -5.75, 7.8], [-4.39, 1.16, 9.3], [-6.59, -5.76, 10.14], [-4.4, 1.17, 12.67], [-6.57, -5.76, 13.52], [-6.59, -8.06, 14.88], [-4.28, -5.76, 16.04], [-10.99, -3.45, 6.82], [-4.4, -5.75, 7.8], [-4.39, -8.06, 9.3], [-10.99, -1.15, 10.14], [-4.4, -8.08, 12.67], [-10.94, -1.17, 13.48], [-10.99, -3.47, 14.87], [-8.79, -1.19, 16.23], [-2.18, 1.0, 34.23], [-4.38, 2.15, 33.07], [-3.82, 0.42, 30.93], [-7.12, -6.5, 30.91], [-2.17, 1.0, 28.76], [-4.37, 2.15, 27.69], [-2.17, 1.0, 25.45], [-4.37, 2.15, 24.38], [-3.82, 0.42, 22.23], [-7.12, -6.5, 22.21], [-2.18, 1.0, 20.09], [-4.38, 2.1, 18.88], [-6.57, 3.3, 34.23], [-8.77, 4.45, 33.07], [-8.22, 2.72, 30.93], [-11.52, -4.19, 30.91], [-6.57, 3.3, 28.76], [-8.76, 4.45, 27.69], [-6.57, 3.3, 25.45], [-8.76, 4.46, 24.38], [-8.21, 2.72, 22.22], [-11.5, -4.18, 22.2], [-6.56, 3.3, 20.08], [-8.75, 4.5, 18.93], [-12.07, -2.46, 34.23], [-5.47, -5.92, 33.07], [-4.92, -7.65, 30.93], [-3.83, -5.35, 30.91], [-12.06, -2.46, 28.76], [-5.47, -5.92, 27.69], [-12.06, -2.46, 25.45], [-5.47, -5.92, 24.38], [-4.92, -7.64, 22.23], [-3.81, -5.34, 22.2], [-12.03, -2.44, 20.08], [-5.51, -5.91, 18.92], [-4.38, -3.62, 34.23], [-6.57, -2.46, 33.07], [-6.02, -4.19, 30.93], [-4.92, -1.89, 30.91], [-4.37, -3.62, 28.76], [-6.57, -2.46, 27.69], [-4.37, -3.61, 25.45], [-6.57, -2.46, 24.38], [-6.02, -4.18, 22.22], [-4.92, -1.89, 22.2], [-4.37, -3.61, 20.08], [-6.56, -2.43, 18.74], [-7.67, -4.77, 34.23], [-9.87, -3.62, 33.07], [-9.32, -5.34, 30.93], [-8.22, -3.04, 30.91], [-7.67, -4.77, 28.76], [-9.86, -3.61, 27.69], [-7.66, -4.77, 25.45], [-9.86, -3.61, 24.38], [-9.31, -5.34, 22.22], [-8.21, -3.04, 22.2], [-7.68, -4.73, 20.09], [-9.84, -3.61, 18.75], [-8.77, -1.31, 34.23], [-10.97, -0.16, 33.07], [-10.41, -1.89, 30.93], [-9.32, 0.42, 30.91], [-8.76, -1.31, 28.76], [-10.96, -0.16, 27.69], [-8.76, -1.31, 25.45], [-10.96, -0.15, 24.38], [-10.41, -1.88, 22.22], [-9.31, 0.42, 22.2], [-8.76, -1.31, 20.09], [-10.97, -0.18, 18.76], [-9.87, 2.15, 34.23], [-3.28, -1.31, 33.07], [-2.72, -3.04, 30.93], [-1.63, -0.74, 30.91], [-9.86, 2.15, 28.76], [-3.27, -1.31, 27.69], [-9.86, 2.15, 25.45], [-3.27, -1.31, 24.38], [-2.72, -3.04, 22.22], [-1.62, -0.73, 22.21], [-9.84, 2.12, 20.09], [-3.22, -1.32, 18.92], [-5.47, -0.16, 34.23], [-7.67, 0.99, 33.07], [-7.12, -0.73, 30.93], [-6.02, 1.57, 30.91], [-5.47, -0.16, 28.76], [-7.67, 1.0, 27.69], [-5.47, -0.15, 25.45], [-7.66, 1.0, 24.38], [-7.12, -0.73, 22.22], [-6.02, 1.57, 22.2], [-5.5, -0.17, 20.08], [-7.68, 1.01, 18.74]], "largest_force_eV_per_A": 0.015}, "notes_on_the_results": {"warnings": ["ZrSiSe has few states at its Fermi level, which its faces, strain or doping can therefore move, and it's calculated without spin–orbit coupling."]}, "run_times": ["structure search with the learned potential PET-MAD and D3 (136 atoms): 106 s on 16 vCPUs (Intel Xeon).", "r²SCAN+rVV10 relaxation of a slab in our DFT code, 2 runs (96 to 136 atoms): 160 to 225 s each on 16 vCPUs (AMD EPYC, Intel Xeon).", "r²SCAN+rVV10 single point of a slab in our DFT code (136 atoms): 463 s on 60 vCPUs (Intel Xeon).", "r²SCAN+rVV10 relaxation of a slab in our DFT code (40 atoms): 104 s on 16 vCPUs (Intel Xeon).", "r²SCAN+rVV10 single point of a slab in our DFT code (40 atoms): 438 s on 16 vCPUs (AMD EPYC).", "r²SCAN+rVV10 single point of a slab in our DFT code (96 atoms): 171 s on 16 vCPUs (AMD EPYC)."]}